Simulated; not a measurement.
{"formula": "La3InAl", "space_group": "Cmcm", "property": "magnetic ground state among collinear orders", "method": {"name": "r²SCAN", "program": "dft", "known_error": "On metals with no moment on V to Ni or in an f shell in our tests, it told rightly whether a magnet has a net moment or is an antiferromagnet in 4 of 7, gave moments to 7 of 18 that have no magnetic order, and made weak magnets' moments several times too large. Its competing phases and elements may have used any of our builds. Put on one zero, their energies agreed within 0.13 meV per atom in nine of ten, but about one magnetic run in fifty ended in another state."}, "notes": ["The moments are spins alone, and a site's is that within a sphere whose radius is about 0.4 of its atom's shortest bond.", "A label such as La3 counts that element's sites, in the structure's order.", "r²SCAN can give a metal moments that are too large, or that the real one lacks, and can choose the wrong order."], "caution": "Some of these results are doubtful; see the notes after them.", "structure": {"cell": {"a": 5.634, "b": 19.764, "c": 5.646}, "sites": [["La", "4c", 0, 0.0617, 0.25], ["La", "4c", 0, 0.2495, 0.25], ["La", "4c", 0, 0.4357, 0.25], ["In", "4c", 0, 0.6538, 0.25], ["Al", "4c", 0, 0.8466, 0.25]], "relaxed_in": "r²SCAN", "starting_structure": "a calculated one from the Alexandria database"}, "values": {"magnetic_order": "antiferromagnetic", "kind_of_order_is_decided_in_this_method": true, "net_moment_μB_per_formula_unit": 0.0, "site_moments_μB": {"La3": [0.32, -0.32]}, "list_of_orders": [{"order": "spins opposed in half of the La1–La1 pairs at 3.78 Å, all at 5.62 Å, all of the La3–La3 pairs at 5.62 Å and none of the La1–La3 pairs at 7.47 Å", "energy_meV_per_magnetic_atom": -3.8}, {"order": "the ground state's order (spins opposed in half of the La3–La3 pairs at 5.62 Å)", "energy_meV_per_magnetic_atom": -2.2}, {"order": "spins opposed in none of the La1–La1 pairs at 3.78 Å, none at 5.62 Å, none of the La3–La3 pairs at 5.62 Å and all of the La1–La3 pairs at 7.47 Å (0.3 μB on La)", "energy_meV_per_magnetic_atom": -0.1}, {"order": "parallel spins (0.3 μB on La)", "energy_meV_per_magnetic_atom": 0}]}, "ground_state": {"method": "r²SCAN", "program": "dft", "energy_above_hull_meV_per_atom": 92}, "notes_on_the_results": {"notes": ["By their coarse meshes of k-points, the list's energies can be several meV off.", "Spins are parallel out to 3.80 Å, and opposed in half of the La3–La3 pairs at 5.64 Å and in all at 6.79 Å.", "This is the lowest state found from 21 collinear starts. The list's distances and energies, per magnetic atom, are from rougher runs with fewer k-points, on the structure relaxed from parallel spins. With the two compared states relaxed and with the full k-points, this state lies 6.1 meV per magnetic atom below parallel spins. The order that is lowest in the list ends 6.0 meV per magnetic atom above this one. The list leaves out further states, from +2.0 up. The atoms that count as magnetic here are 1/3 of the La."]}}